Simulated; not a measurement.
{"formula": "TlAgTe", "space_group": "Pnma", "property": "point defect", "of": {"defect": "F on Te's site"}, "method": {"name": "r²SCAN+rVV10 supercell at one k-point, searched from several starting structures in PBEsol, corrected for its size, and set against HSE06's band edges", "program": "VASP 6.6.1, with our DFT code for the band edges and the permittivity, and pydefect 0.10.1 for the correction"}, "notes": ["Charges from +1 to −1 were calculated, in a supercell of 48 atoms whose images lie 11.7 Å apart. There, at one mean-value k-point, away from Γ, VASP relaxed 13 defect structures with PBEsol, and then, with r²SCAN+rVV10, the best at each charge that the defect held. A relaxation stops, often at its first step in the second functional, once it is predicted to gain under 4 meV more in the first or 8 meV in the second, and that gain is counted. One that runs out of steps may have up to 50 meV left. The size correction (after Kumagai and Oba) uses a static permittivity of 30 to 44 by axis.", "F₂ is taken as no richer than at 1000 K and 1 bar, and all else is at 0 K.", "Only the nearest neighbours are listed, so longer bonds may be left out.", "The remaining notes are on the crystal's structure and ground state.", "r²SCAN+rVV10 puts Cu's and Ag's filled d levels too high, so such a compound's gap is typically 0.6 to 1.1 eV too narrow, and can close.", "With spin–orbit coupling a gap in r²SCAN+rVV10 is usually too narrow, so it needn't be nearer the real one than the gap without."], "caution": "Some of these results are doubtful; see the notes after them.", "values": {"host_band_gap_eV": 1.08, "stable_charges": [1, -1], "transition_levels": [{"charges": "+1/-1", "above_valence_band_eV": 0.51, "below_conduction_band_eV": 0.57}], "formation_energy_with_fermi_level_at_valence_band_top_eV": {"+1": 1.25, "0": 2.11, "-1": 2.27}, "formation_energy_with_fermi_level_in_mid_gap_eV": 1.73, "growth_for_these_energies": {"favours_the_defect": "most", "chemical_potentials_from_elements_at_0_K_eV": {"F": -3.36, "Te": -0.31}, "in_equilibrium_with": ["elemental Ag", "solid TlF from the Materials Project"]}, "capture_of_a_carrier": {"charge_before": 0, "captures": "hole", "zero_phonon_line_eV": 0.86, "relaxation_energy_eV": 0.16, "mean_phonon_energy_meV": null, "huang_rhys_factor": null, "classical_barrier_to_nonradiative_capture_eV": null, "emission_peak_if_radiative_eV": 0.7, "emission_width_at_300_K_eV": 0.22}}, "structure": {"cell": {"a": 8.696, "b": 4.885, "c": 7.823}, "sites": [["Tl", "4c", 0.0144, 0.25, 0.1761], ["Ag", "4c", 0.335, 0.25, 0.916], ["Te", "4c", 0.1842, 0.25, 0.6013]], "relaxed_in": "r²SCAN+rVV10", "starting_structure": "a measured one from the Crystallography Open Database"}, "ground_state": {"method": "r²SCAN+rVV10", "program": "our DFT code", "energy_above_hull_meV_per_atom": 0, "magnetic_order": "none"}, "repeats": [{"of": "the study of a defect", "report": ["Where the record gives no value, any figure that this repeat has for it isn't a value either.", "With r²SCAN+rVV10, our DFT code recomputed the charge states that are stable or nearly so, on VASP's structures, with its own PAW files and elemental energies. The conditions of growth, the permittivity and HSE06's shift of the band edges weren't recomputed. Our DFT code's orbitals weren't examined, so VASP's runs decide which states count, and which of them move with a band edge. VASP's values are in brackets. Counting from the valence-band top, it has (+1/−1) at 0.52 eV (0.51 eV). The defect's formation energy in mid-gap is 1.84 eV (1.73 eV), and its emission peaks at 0.71 eV (0.70 eV). The band is 0.22 eV wide (0.22 eV) at 300 K, but that keeps the phonons' energy from VASP's forces. The light is that of the transition that was picked from VASP's levels, and its relaxation is 0.16 eV (0.16 eV).", "The repeat doesn't remove any doubt that the notes give."], "run_times": {"this_calculation": ["Our DFT code, r²SCAN+rVV10 single point, 5 runs (48 atoms, 1 k-point): from 49 s (charged cell) to 1.8 min (spin-polarised) on 4 vCPUs (Intel Xeon), summing to 5.2 min.", "pydefect, finite-size charge corrections, 3 runs: 2 s each on 4 vCPUs (AMD EPYC), summing to 6 s.", "Our DFT code, r²SCAN+rVV10 single point with band energies (12 atoms, 72 k-points, bands at 4 k-points): 29 s on 4 vCPUs (Intel Xeon).", "Our DFT code, r²SCAN+rVV10 single point with band energies (12 atoms, 72 k-points, bands at 26 k-points): 12 s on 16 vCPUs (Intel Xeon).", "Together these used 26 vCPU-minutes."]}}], "notes_on_the_results": {"notes": ["Aligned by the mean electrostatic potential, HSE06's valence-band top lies 0.23 eV below r²SCAN+rVV10's, and its conduction-band bottom 0.03 eV above r²SCAN+rVV10's, whose gap is 0.83 eV with the supercell's settings. These values leave out spin–orbit coupling, which narrows the ground state's gap by 0.25 eV. Unless it is said below, a deep level stays put while those edges move, so its depth changes by that edge's shift.", "The level (+1/−1) takes more than one electron at once (negative U), and there the charge 0 lies 0.35 eV higher.", "At a charge of +1, it has 1 Ag at 2.45 Å and 3 Tl at 2.55 to 2.70 Å, where Te had 4 Ag at 2.79 to 3.04 Å (of which 3 Ag are now 3.98 to 5.08 Å away), and lies 1.5 Å off the site, and 3 Ag atoms have moved 0.6 to 0.7 Å away from the defect's site. At a charge of −1, it has 2 Ag at 2.27 to 2.45 Å and 2 Tl at 2.52 to 2.58 Å, where Te had 4 Ag at 2.79 to 3.04 Å (of which 2 Ag are now 4.08 to 4.18 Å away), and lies 1.8 Å off the site, and one Ag atom has moved 2.4 Å towards the defect's site.", "At a charge of 0 the defect can capture a hole from the valence-band top, which frees 0.86 eV. The atoms then rearrange, by 23.0 amu^½ Å in mass-weighted distance, and give 0.16 eV to phonons, so the emission peaks at 0.70 eV. Of that relaxation, 0.07 eV is the correction for the cell's size, mostly for the ions' polarisation beyond it. The motion and its forces are only those within the cell. An atom moves by 1.5 Å or more, so that distance is too long if a like site lies nearer. By the forces that set off that motion, the phonons' mean energy is 15 meV, and so the Huang–Rhys factor is 11. That makes the band 0.12 eV wide at half its height in the cold, and 0.22 eV at 300 K. The two states' parabolas cross 0.76 eV up, which is the classical barrier to capture without light. Any error in HSE06's gap passes into these energies. This capture is at the level (+1/0), 0.86 eV above the valence-band top and 0.22 eV below the conduction-band bottom. That isn't among the levels above, since the state at a charge of 0 misses being stable by 0.35 eV where it comes nearest. In that state, with one unpaired electron and 36% of the atoms' spin on one Ag and two Tl, it has 1 Ag at 2.34 Å and 2 Tl at 2.47 to 2.54 Å, where Te had 4 Ag at 2.79 to 3.04 Å (of which 3 Ag are now 3.61 to 3.87 Å away), and lies 0.9 Å off the site, and one Tl atom has moved 0.9 Å towards the defect's site. One pair of parabolas doesn't describe so long a move, so the phonons' energy, the Huang–Rhys factor and the barrier can't be trusted. In our tests in GaN, this method's emission peaks were 0.15 to 0.9 eV too low.", "At a charge of −1 at least one starting structure didn't settle, or rearranged the whole cell, and is left out."], "on_the_method": {"known_error": "Twenty donors' levels were 0.15 eV from measured ones on average, but the seven deeper than 0.1 eV were 0.4 off and the worst 1.4; formation energies were 0.5 eV off for Schottky and Frenkel pairs, nearly all in halides, and a like calculation of neutral oxygen vacancies was 0.8 eV off."}}, "run_times": {"this_property": ["Our DFT code, r²SCAN single point, 2 runs (12 atoms): 9 s (45 k-points) and 13 s (128 k-points) on 4 vCPUs (Intel Xeon 6975P-C).", "Our DFT code, r²SCAN single point with band energies, 5 runs (12 atoms, 72 k-points): from 12 s (bands at 10 k-points) to 38 s (bands at 87 k-points) on 4 vCPUs, summing to 1.9 min.", "Our DFT code, HSE06 single point with band energies (12 atoms, 54 k-points, bands at 8 k-points): 5.2 min on 16 vCPUs (AMD EPYC).", "Our DFT code, HSE06 single point (12 atoms, 54 k-points): 2.1 min on 16 vCPUs (AMD EPYC).", "Our DFT code, r²SCAN single point with band energies (12 atoms, 72 k-points, bands at 4 k-points): 17 s on 4 vCPUs (AMD EPYC).", "Our DFT code, r²SCAN DFPT Γ-point phonons, permittivity and Born charges with their ground state (12 atoms, 72 k-points, 270-point k-mesh for the density and further k-points of its own for the field's response): 3.3 min on 16 vCPUs (AMD EPYC).", "pydefect, finite-size charge corrections, 13 runs: 2 to 3 s each on 4 vCPUs, summing to 29 s.", "Its runs, timed or not, include those on the perfect crystal, and any on an element, but not those behind its hull of competing phases."]}}